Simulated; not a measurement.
{"formula": "SnNb3O6", "space_group": "P6_3/mcm", "property": "optical response and colour of a metal", "method": {"name": "r²SCAN", "program": "dft", "known_error": "In our tests on 21 metals, its reflectance near 633 nm missed the measured one by 4 percentage points in the median, but by 19 to 28 in copper, TiN and AuAl₂, and in an earlier test by 38 in VN."}, "notes": ["The spectrum is that of independent particles, without local fields or spin–orbit coupling. The free electrons' damping isn't calculated, but taken as 0.1 eV. The transitions between bands are smeared by 0.1 eV, and their lifetimes, which would smooth peaks and dips, are left out.", "A reflectance is a flat surface's at normal incidence, and the colour is that of its mirror reflection in daylight. They and ε are means over polarisations. The film is free-standing and has that mean ε, and the sunlight is AM1.5G. The sphere is far smaller than the wavelength, and a value for a range is a mean over photon energy. The dip is the lowest clear local minimum from 390 to 750 nm, and its place is only rough.", "Correlation, which makes the electrons of a narrow d band heavier, is left out, so the real plasma energies are probably lower.", "The lowest plasmon is taken as the first energy at which ε₁ rises through zero with an ε₂ under 2, or under 5 if that zero is sharp. The strongest peak of energy loss can lie far higher."], "values": {"unscreened_plasma_energy_of_free_electrons_eV": 2.07, "least_unscreened_plasma_energy_over_polarisations_eV": 0.19, "polarisation_of_plasmon_and_onset": "across c", "lowest_plasmon_eV": 0.86, "interband_onset_eV": null, "width_of_clear_window_above_plasmon_eV": 1.06, "reflectance_percent": {"450 nm": 32, "550 nm": 26, "633 nm": 26, "650 nm": 27}, "permittivity_at_633_nm": {"ε1": 9.2, "ε2": 2.1}, "dip_in_reflectance": {"wavelength_nm": 410, "reflectance_percent": 28}, "interband_ε2": {"0.5 eV": 0.96, "0.75 eV": 0.86, "1 eV": 0.77, "1.25 eV": 0.5, "1.5 eV": 0.05, "2 eV": 2.2, "3 eV": 5.7, "5 eV": 7.0}, "colour_CIELAB": {"L*": 59, "a*": 1, "b*": -7, "C*": 7}, "sunlight_absorbed_by_an_opaque_piece_percent": 74, "daylight_through_a_10_nm_film_percent": 66, "width_of_hyperbolic_range_eV": 0.46, "absorption_of_a_small_sphere_in_water_um2_per_um3": {"400 to 700 nm": 5.1, "700 to 1350 nm": 1.3}, "mean_interband_ε2_from_800_to_2500_nm": 0.61}, "structure": {"cell": {"a": 5.088, "c": 12.616}, "sites": [["Sn", "2b", 0, 0, 0], ["Nb", "2a", 0, 0, 0.25], ["Nb", "4c", "1/3", "2/3", 0.25], ["O", "12k", 0.3296, 0, 0.1511]], "relaxed_in": "r²SCAN", "starting_structure": "a guess, made by putting other elements into a known structure and scaling its cell"}, "ground_state": {"method": "r²SCAN", "program": "dft", "energy_above_hull_meV_per_atom": 202, "magnetic_order": "none"}, "notes_on_the_results": {"notes": ["The free electrons' plasma energy is 2.07 eV (2.5 across c and 0.2 along c). The plasmon is given for light polarised across c, where the crystal conducts best. With the transitions between bands, the lowest plasmon lies at 0.86 eV, where that polarisation's ε₁ rises through zero and ε₂, with the free electrons' part, is 1.7. By axis, the lowest plasmons are: 0.86 eV across c and none under 8 eV (a zero at 7.42 eV is too damped) along c.", "Up to 8 eV, the mean ε₂ of the transitions between bands has local peaks of 7.3 at 2.8 eV, 9.5 at 4.1 eV, 7.0 at 5.0 eV and 5.6 at 7.0 eV. For light polarised across c, the ε₂ of the transitions between bands is already over 1 at 0.3 eV, the lowest energy that is looked at, so no onset is given. But it falls under 1 higher up. Counting only energies below 5 eV, it stays there longest from 0.70 eV, and that stretch ends at 1.92 eV. It stays under 1 from the plasmon up to 1.92 eV, which is a clear window of 1.06 eV.", "At 633 nm, depending on the polarisation, it reflects 29% across c and 22% along c, a contrast of 7 points.", "Between 0.5 and 5 eV, a small sphere of it in water absorbs with its most prominent peak at 0.74 eV, where its cross-section for each volume is 20 μm² per μm³ and ε is −3.0 + 2.5i for the polarisation that absorbs most. By 5 eV that cross-section has risen further, to 40. The sphere's plasmon needs ε₁ near −3.5 and a small ε₂.", "From 0.3 eV, the lowest energy that is looked at, to 0.76 eV the crystal is hyperbolic: ε₁ is negative for one polarisation and positive for another, and in both larger in size than ε₂. The loss matters least at 0.46 eV, where ε is −21 + 7.6i across c and 6.9 + 0.61i along c. Its upper end is set by the negative ε₁, and just beyond it ε is −2.1 + 2.3i across c."]}, "run_times": {"this_property": ["r²SCAN single point with independent-particle optics (20 atoms, 324 k-points, 117 empty bands): 68 min on 4 vCPUs (AMD EPYC)."]}}